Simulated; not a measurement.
{"series": "Al(CH3)I*, on the clean faces of conductors", "what_changes": "the face", "about": "These values are gathered from the members' own records, and the series may have further members that aren't given here. A pair of members is compared in the methods that have both. The methods disagree on it if two put it in opposite orders, each by more than any stated margin, and it's otherwise too close to tell if one is within that margin. Signs are counted likewise. A percentage is null where the mean size is within the margin. Agreement between methods doesn't show that they're right.", "quantities": [{"quantity": "the energy of Al(solid) + CH4(g) + HI(g) → Al(CH3)I* + H2(g), in eV", "methods_and_checks": ["Plane-wave PAW DFT. rev-vdW-DF2 made the structures and vibrations, from starts that learned potentials proposed, and r²SCAN+rVV10, optB88-vdW and RPBE are single points on those structures. optB88-vdW is close kin to rev-vdW-DF2, so their agreement shows little, and RPBE has no dispersion, so it binds large fragments too weakly. A star marks what is adsorbed. Each fragment is alone in its cell on a clean face, where a film that grows is crowded and rough. Energies are electronic, with no zero-point energy unless they say so. Against 9 binding energies of H, O and small molecules on Ru, Rh and Ir, derived from measurements, the mean absolute error was 0.33 eV (29% of the mean size) in rev-vdW-DF2, 0.49 (43%) in r²SCAN+rVV10, 0.33 (29%) in optB88-vdW and 0.29 (25%) in RPBE. In rev-vdW-DF2, all of them were too strong. RPBE's error is mostly that of NH₃ and two alkanes, which it binds too weakly or not at all. In rev-vdW-DF2, 7 differences between them of over 0.2 eV (0.61 on average) were 25% off, and 100% had the right sign. So rev-vdW-DF2 missed our pass mark (0.2 eV and 25%, with differences under 50% off and 85% right in sign). Trends between faces are barely tested. No measured case had a halogen, a precursor or a large ligand, or was on Mo or a compound. In all 26 whole reactions that were checked against tabulated enthalpies (of metal halides, carbonyls and RuO₄), all four methods put the way from the gaseous precursor to the film too far uphill, by a mean 1.6 to 1.9 eV a molecule (47% to 57% of the mean size). Their spread doesn't show this error, and how it's shared among the steps is unknown."], "members": [{"member": "Al₃Sc(111)", "rev-vdW-DF2": -1.74, "r²SCAN+rVV10": -1.78, "optB88-vdW": -1.91, "RPBE": -1.09}, {"member": "Al₃Ta(110)", "rev-vdW-DF2": -1.46, "r²SCAN+rVV10": -1.52, "optB88-vdW": -1.59, "RPBE": -0.83}, {"member": "Al₃Ti(110)", "rev-vdW-DF2": -1.69, "r²SCAN+rVV10": -1.75, "optB88-vdW": -1.82, "RPBE": -1.07}, {"member": "D0₂₃-ZrAl₃(110)", "note": "In DFT 1 of its 3 starts didn't stay whole, and the lowest of those became Al(CH3)* + I*, so this minimum may be a high and short-lived one, whose energy is no guide to how strongly the face binds it.", "rev-vdW-DF2": -1.63, "r²SCAN+rVV10": -1.65, "optB88-vdW": -1.76, "RPBE": -1.03}, {"member": "Mo(110)", "note": "It has a pose 0.29 eV lower in rev-vdW-DF2 that counts as broken, though its Al–I distance is only 3.50 Å, so its energy depends on where a bond is taken to end. In DFT 3 of its 5 starts didn't stay whole, and the lowest of those became Al(CH3)* + I*, so this minimum may be a high and short-lived one, whose energy is no guide to how strongly the face binds it.", "rev-vdW-DF2": -2.98, "r²SCAN+rVV10": -3.19, "optB88-vdW": -3.07, "RPBE": -2.11}, {"member": "Mo(111)", "note": "In DFT 3 of its 5 starts didn't stay whole, and the lowest of those became Al(CH3)* + I*, so this minimum may be a high and short-lived one, whose energy is no guide to how strongly the face binds it.", "rev-vdW-DF2": -3.24, "r²SCAN+rVV10": -3.58, "optB88-vdW": -3.29, "RPBE": -2.37}, {"member": "γ-TiAl(110)", "rev-vdW-DF2": -1.74, "r²SCAN+rVV10": -1.83, "optB88-vdW": -1.88, "RPBE": -1.16}, {"member": "η₂-CuAl(001)", "rev-vdW-DF2": -1.55, "r²SCAN+rVV10": -1.5, "optB88-vdW": -1.78, "RPBE": -0.9}, {"member": "θ-CuAl₂(001)", "rev-vdW-DF2": -1.47, "r²SCAN+rVV10": -1.45, "optB88-vdW": -1.72, "RPBE": -0.94}, {"member": "θ-CuAl₂(101)", "rev-vdW-DF2": -1.39, "r²SCAN+rVV10": -1.53, "optB88-vdW": -1.57, "RPBE": -0.78}], "agreement": {"margin": 0.05, "all methods but RPBE": {"on_each_member's_sign": {"agree": 10, "disagree": 0}, "on_each_pair's_order": {"agree": 33, "disagree": 2, "too_close_to_tell": 10}}, "all methods": {"on_each_member's_sign": {"agree": 10, "disagree": 0}, "on_each_pair's_order": {"agree": 32, "disagree": 2, "too_close_to_tell": 11}}, "r²SCAN+rVV10 against rev-vdW-DF2": {"on_each_member's_sign": {"agree": 10, "disagree": 0}, "on_each_pair's_order": {"agree": 36, "disagree": 1, "too_close_to_tell": 8}, "mean_difference": -0.089, "mean_absolute_difference_as_percent_of_the_mean_size": 5.5, "mean_absolute_difference_in_changes_between_members_as_percent_of_their_mean_size": 20.1}, "optB88-vdW against rev-vdW-DF2": {"on_each_member's_sign": {"agree": 10, "disagree": 0}, "on_each_pair's_order": {"agree": 37, "disagree": 0, "too_close_to_tell": 8}, "mean_difference": -0.15, "mean_absolute_difference_as_percent_of_the_mean_size": 7.9, "mean_absolute_difference_in_changes_between_members_as_percent_of_their_mean_size": 10.8}, "RPBE against rev-vdW-DF2": {"on_each_member's_sign": {"agree": 10, "disagree": 0}, "on_each_pair's_order": {"agree": 38, "disagree": 0, "too_close_to_tell": 7}, "mean_difference": 0.661, "mean_absolute_difference_as_percent_of_the_mean_size": 35.0, "mean_absolute_difference_in_changes_between_members_as_percent_of_their_mean_size": 18.7}}}]}